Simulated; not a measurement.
{"formula": "Cs2Mo3O9(TeO3)", "space_group": "P6_3", "property": "band gap", "method": {"name": "HSE06, without phonons or spin–orbit coupling, but for the values that name the coupling", "program": "dft", "known_error": "In our tests on 25 oxides of early transition metals to which it gave 2 to 4 eV, HSE06 missed the measured gap, mostly an edge of absorption, by 0.4 eV on average, and was usually too wide."}, "notes": ["The change that spin–orbit coupling makes to the gap is from HSE06 made self-consistent with it.", "Coordinates of k are in the reciprocal axes of the conventional cell."], "values": {"band_gap_eV": 3.88, "gap_type": "direct", "valence_top_at": "Γ", "conduction_bottom_at": "Γ", "least_direct_gap_eV": 3.88, "band_gap_with_spin_orbit_eV": 3.81, "least_direct_gap_with_spin_orbit_eV": 3.81}, "structure": {"cell": {"a": 7.426, "c": 12.295}, "sites": [["Cs", "2b", "1/3", "2/3", 0], ["Cs", "2b", "1/3", "2/3", 0.3637], ["Mo", "6c", 0.1349, 0.3388, 0.6636], ["Te", "2a", 0, 0, 0.4276], ["O", "6c", 0.0894, 0.5452, 0.6251], ["O", "6c", 0.1159, 0.8579, 0.4999], ["O", "6c", 0.1236, 0.8737, 0.1749], ["O", "6c", 0.1853, 0.796, 0.7991]], "relaxed_in": "r²SCAN", "starting_structure": "a measured one from the Crystallography Open Database"}, "ground_state": {"method": "r²SCAN", "program": "dft", "energy_above_hull_meV_per_atom": 0, "band_gap_eV": 3.0, "band_gap_with_spin_orbit_eV": 2.94, "magnetic_order": "none"}, "notes_on_the_results": {"notes": ["The conduction bands are as low at a point near k = (0, 0, 0.25), to within 0.01 eV."]}, "run_times": {"this_property": ["HSE06 single point with band energies, 2 runs (36 atoms, 18 k-points): 43 s (bands at 1 k-point) and 73 s (bands at 3 k-points) on 16 vCPUs (AMD EPYC).", "HSE06+SOC single point with band energies (36 atoms, 18 k-points, bands at 1 k-point): 3.8 min on 32 vCPUs (AMD EPYC).", "Together these used 2.6 vCPU-hours."]}}